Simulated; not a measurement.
{"formula": "CuSn(PO4)2", "space_group": "P2_1/m", "property": "electric field gradients and quadrupole couplings", "method": {"name": "r²SCAN+U (U = 3 eV on Cu)", "program": "dft", "known_error": "In our tests on 74 crystals, none a known magnet or with a U, 83 quadrupole couplings lay typically 10% from the measured ones, but small ones can be far off, and in four salts with nearly degenerate d orbitals Fe's Mössbauer splittings were mostly 1.6 to 3 times too large."}, "notes": ["The gradients are for atoms at rest. Vzz is the tensor's principal value of largest size. A coupling is the size of eQVzz/h, for the isotope's tabulated quadrupole moment Q (Stone, IAEA, INDC(NDS)-0833, 2021). A site's number counts its element's sites in the structure's order.", "Spin–orbit coupling is left out, which can move the gradients at and beside Sn. In our tests it moved some heavy elements' by next to nothing, and Bi's in Bi₂Se₃ by over half.", "The gradients are those of the magnetic state, whose order, uneven filling of the orbitals or slight distortion can give a site a gradient or an asymmetry that the structure's symmetry forbids. Where it makes a site's atoms differ, the largest is given. An NQR line leaves out the hyperfine field of that order, which would split it.", "The remaining notes are on the crystal's structure and ground state.", "In our tests on ten oxides and oxychlorides of divalent Cu, the gap in r²SCAN with a U missed measured ones by 0.4 eV on average, and was from 1.0 too narrow to 0.4 too wide.", "r²SCAN+U can choose the wrong magnetic order, or give one to a crystal that really has none."], "caution": "The crystal's structure or ground state is in some doubt; see the notes after the results.", "structure": {"cell": {"a": 4.897, "b": 5.967, "c": 9.821, "beta": 92.48}, "sites": [["Cu", "2e", 0.1136, 0.25, 0.2112], ["Sn", "2e", 0.4346, 0.25, 0.7186], ["P", "2e", 0.616, 0.25, 0.4061], ["P", "2e", 0.8877, 0.25, 0.909], ["O", "2e", 0.1899, 0.25, 0.8771], ["O", "2e", 0.3091, 0.25, 0.3809], ["O", "2e", 0.6829, 0.25, 0.5607], ["O", "2e", 0.8579, 0.25, 0.0605], ["O", "4f", 0.2732, 0.5535, 0.1647], ["O", "4f", 0.2456, 0.543, 0.6588]], "relaxed_in": "r²SCAN+U (U = 3 eV on Cu)", "starting_structure": "a calculated one from the Materials Project"}, "values": {"sites": {"Cu": {"Vzz_1e21_V_per_m2": 17.8, "asymmetry": 0.61, "Vzz_axis": "towards a neighbouring O", "isotope": "63Cu", "quadrupole_coupling_size_MHz": 94.7, "highest_NQR_line_MHz": 50.2}, "Sn": {"Vzz_1e21_V_per_m2": 10.1, "asymmetry": 0.41}, "P1": {"Vzz_1e21_V_per_m2": -1.31, "asymmetry": 0.01}, "P2": {"Vzz_1e21_V_per_m2": -3.07, "asymmetry": 0.59}, "O1": {"Vzz_1e21_V_per_m2": 11.9, "asymmetry": 0.31, "isotope": "17O", "quadrupole_coupling_size_MHz": 7.38, "highest_NQR_line_MHz": 2.18}, "O2": {"Vzz_1e21_V_per_m2": 9.33, "asymmetry": 0.59, "isotope": "17O", "quadrupole_coupling_size_MHz": 5.77, "highest_NQR_line_MHz": 1.63}, "O3": {"Vzz_1e21_V_per_m2": 11.5, "asymmetry": 0.5, "isotope": "17O", "quadrupole_coupling_size_MHz": 7.12, "highest_NQR_line_MHz": 2.04}, "O4": {"Vzz_1e21_V_per_m2": 10.0, "asymmetry": 0.27, "isotope": "17O", "quadrupole_coupling_size_MHz": 6.2, "highest_NQR_line_MHz": 1.83}, "O5": {"Vzz_1e21_V_per_m2": -9.05, "asymmetry": 0.8, "isotope": "17O", "quadrupole_coupling_size_MHz": 5.6, "highest_NQR_line_MHz": 1.53}, "O6": {"Vzz_1e21_V_per_m2": 11.0, "asymmetry": 0.6, "isotope": "17O", "quadrupole_coupling_size_MHz": 6.84, "highest_NQR_line_MHz": 1.93}}}, "ground_state": {"method": "r²SCAN+U", "program": "dft", "energy_above_hull_meV_per_atom": 28, "magnetic_order": "antiferromagnetic"}, "notes_on_the_results": {"notes": ["By Löwdin's projections, Cu's d orbitals hold 9.21 electrons, and dxy + dx²−y² − (dxz + dyz)/2 − dz² is +0.68, with z along the axis of Vzz. These counts move charge from anions to cations, so they compare only between sites with like neighbours, and to about 0.03 electron. A positive imbalance makes Vzz more positive, but uneven p orbitals, which aren't counted, often outweigh it.", "The remaining notes are on the crystal's structure and ground state.", "The electrons with a U may settle in several states, and this is the lowest that a search found in this cell."]}, "run_times": {"this_property": ["r²SCAN+U single point with electric field gradients (48 atoms, 64 k-points, spin-polarised): 2.1 min on 16 vCPUs (AMD EPYC).", "r²SCAN+U single point (48 atoms, 64 k-points, spin-polarised): 2.3 min on 16 vCPUs (AMD EPYC).", "Together these used 71 vCPU-minutes."]}}